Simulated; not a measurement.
{"formula": "Hf4Co2In5", "space_group": "P2/m", "property": "magnetic ground state among collinear orders", "method": {"name": "r²SCAN", "program": "dft", "known_error": "On metals of V to Ni other than oxides and halides in our tests, it told rightly whether a magnet has a net moment or is an antiferromagnet in 82 of 96, made strong magnets' net moments 14% too large on average, and gave moments to 13 of 22 that have no magnetic order. Its competing phases and elements may have used any of our builds. Put on one zero, their energies agreed within 0.13 meV per atom in nine of ten, but about one magnetic run in fifty ended in another state."}, "notes": ["The moments are spins alone, and a site's is that within a sphere whose radius is about 0.4 of its atom's shortest bond.", "A label such as Hf2 counts that element's sites, in the structure's order.", "The values with spin–orbit coupling rest on a further run, with no atom moved and the spins started along c. All the others leave it out.", "Plain r²SCAN's moments in the antiferromagnetic metals that we tested were about right where the measured ones are large, but 1 to 2 μB too high where those are about 2 μB or less. Plain r²SCAN also gives moments, small or large, to many metals that have no magnetic order."], "caution": "Some of these results are doubtful; see the notes after them.", "structure": {"cell": {"a": 7.505, "b": 3.219, "c": 9.064, "beta": 94.56}, "sites": [["Hf", "2m", 0.3016, 0, 0.5622], ["Hf", "2m", 0.3131, 0, 0.156], ["Co", "2n", 0.4235, 0.5, 0.3658], ["In", "1b", 0, 0.5, 0], ["In", "2n", 0.0385, 0.5, 0.3335], ["In", "2n", 0.3449, 0.5, 0.8598]], "relaxed_in": "r²SCAN", "starting_structure": "a calculated one, made by putting other elements into a structure from the Materials Project or the Crystallography Open Database and relaxing it with the learned potential PET-OMat"}, "values": {"magnetic_order": "antiferromagnetic", "kind_of_order_is_decided_in_this_method": true, "net_moment_μB_per_formula_unit": 0.0, "site_moments_μB": {"Hf2": [0.05, -0.05], "Co": [0.92, -0.92]}, "with_spin_orbit": {"sizes_of_spin_moments_μB": {"Co": 0.92}}, "without_it_on_the_same_k_points": {"sizes_of_spin_moments_μB": {"Co": 0.93}}, "list_of_orders": [{"order": "the ground state's order (spins opposed in all of the Co–Co pairs at 2.61 Å, none at 6.81 Å and 2/3 at 6.96 Å)", "energy_meV_per_magnetic_atom": -26}, {"order": "spins opposed in all of the Co–Co pairs at 2.61 Å, all at 6.81 Å and 2/3 at 6.96 Å", "energy_meV_per_magnetic_atom": -22}, {"order": "spins opposed in all of the Co–Co pairs at 2.61 Å, all at 6.81 Å and all at 6.96 Å", "energy_meV_per_magnetic_atom": -21}, {"order": "spins opposed in all of the Co–Co pairs at 2.61 Å, none at 6.81 Å and all at 6.96 Å", "energy_meV_per_magnetic_atom": -21}, {"order": "parallel spins (0.7 μB on Co)", "energy_meV_per_magnetic_atom": 0}]}, "ground_state": {"method": "r²SCAN", "program": "dft", "energy_above_hull_meV_per_atom": 0}, "notes_on_the_results": {"notes": ["By their coarse meshes of k-points, the list's energies can be several meV off.", "Spins are opposed in all of the Co–Co pairs at 2.61 Å and in none at 3.22 Å. The spins form (101) layers 2.3 to 3.2 Å apart, two up and two down.", "This is the lowest state found from 17 collinear starts. The list's distances and energies, per Co, are from rougher runs with fewer k-points, on the structure relaxed from parallel spins. With the two compared states relaxed and with the full k-points, this state lies 25 meV per Co below parallel spins. The list leaves out further states, from −2.4 up."]}}